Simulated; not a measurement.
{"formula": "Ba2SrGa2", "space_group": "P-3m1", "property": "Bader charges", "method": {"name": "r²SCAN, with Bader's analysis of the density", "program": "our DFT code", "known_error": "In our tests on over 100 crystals, our DFT code's and VASP's mean charges of an element differed by 0.01 e in the median, and by about 0.3 e at most, in perchlorates, where our DFT code's match a calculation with all the electrons."}, "notes": ["A Bader charge is not an oxidation state: in a salt it's usually smaller, and in an alloy it also counts how the atoms share the space.", "Our own script averages the atoms' charges, and gives any maximum of the density on a bond between two like atoms of a non-metal or metalloid to those atoms.", "Electrons between the atoms, as in an electride, count as an atom's unless the density has a maximum there."], "caution": "The crystal's structure or ground state is in some doubt; see the notes after the results.", "structure": {"cell": {"a": 5.529, "c": 7.271}, "sites": [["Ba", "2d", "1/3", "2/3", 0.3302], ["Sr", "1a", 0, 0, 0], ["Ga", "2d", "1/3", "2/3", 0.8613]], "relaxed_in": "r²SCAN", "starting_structure": "a calculated one from the Alexandria database"}, "values": {"mean_charges_e": {"Ba": 0.99, "Sr": 1.16, "Ga": -1.56}, "mean_basin_volumes_Å3": {"Ba": 36.7, "Sr": 25.9, "Ga": 46.6}}, "ground_state": {"method": "r²SCAN", "program": "our DFT code", "energy_above_hull_meV_per_atom": 89, "magnetic_order": "antiferromagnetic", "kind_of_order_is_decided_in_this_method": false}, "notes_on_the_results": {"notes": ["The remaining notes are on the crystal's structure and ground state.", "The magnetic order is undecided, since the lowest states are too close to rank with confidence. Only some starts reach its moments, and DFT often gives such a metal moments that the real one lacks, so this one's may not be real."]}, "run_times": {"this_property": ["Our DFT code, r²SCAN single point with Bader charges, 2 runs (5 atoms, 486 k-points, spin-polarised): 2.7 to 2.9 min each on 4 vCPUs (Intel Xeon)."]}}